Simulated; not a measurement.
{"formula": "Cu2CoSnS4", "space_group": "I-42m", "property": "the optical frequencies, with the atoms that move in each", "method": {"name": "lattice dynamics at Γ, starting from the crystal as relaxed in PBE+D3", "program": "our DFT code", "run_in": "PBE+D3", "as_run": ["Our DFT code calculated the vibrations at Γ by perturbation theory in PBE+D3, for the relaxed crystal, in its magnetic order and averaged over that order's domains."], "in_general": "The harmonic frequencies at the zone centre of the primitive cell are calculated in the ground state's own method and magnetic order, for a metal or an insulator. They leave out the longitudinal shift, anharmonicity and the rest of the zone, so they can't show that a crystal is stable. Against 15 or more crystals' measurements, r²SCAN's and HSE06's highest frequency was typically 2 or 3% off, more if soft. Our DFT code gives the force constants, or VASP the forces on displaced atoms, from which our own scripts take them. The scripts impose the crystal's symmetry and the acoustic sum rule, and find the modes.", "caveats": ["The ground state's runs didn't search the filling of the open d or f shell, so a state of lower energy, perhaps with a gap, may have been missed."]}, "notes": ["Our DFT code calculated the vibrations at Γ by perturbation theory in PBE+D3, for the relaxed crystal, in its magnetic order and averaged over that order's domains."], "caution": "Some of these results are doubtful; see the notes after them.", "structure": {"cell": {"a": 5.345, "c": 10.562}, "sites": [["Cu", "4d", 0, 0.5, 0.25], ["Co", "2a", 0, 0, 0], ["Sn", "2b", 0, 0, 0.5], ["S", "8i", 0.2299, 0.2299, 0.1316]], "relaxed_in": "PBE+D3", "starting_structure": "a measured one from the Crystallography Open Database"}, "values": {"lowest_optical_vibration_at_Γ_in_cm⁻¹": 78, "highest_vibration_at_Γ_without_the_longitudinal_shift_in_cm⁻¹": 338}, "notes_on_the_results": {"notes": ["Optical vibrations at Γ in cm⁻¹, each with the element that has the largest share of its kinetic energy: 78 (×2, 45% Cu), 88 (88% Cu), 104 (×2, 48% Cu), 104 (51% Sn), 170 (65% Cu), 175 (×2, 49% Cu), 268 (100% S), 274 (×2, 72% S), 290 (100% S), 315 (88% S), 316 (66% S), 316 (×2, 83% S), 318 (100% S), 330 (×2, 74% S), 338 (77% S). In a polar crystal these are the transverse frequencies.", "Each element's frequency in cm⁻¹, if one of its atoms moved in every primitive cell, all in step, with the other atoms held, as a root mean square over sites and directions: Cu 148, Co 207, Sn 156 and S 281. The root mean square of all the frequencies at Γ, with the three acoustic ones as zero, is 231 cm⁻¹."], "on_the_method": {"caveats": ["D3's coefficients change steeply with this crystal's size, which may have given it a false cell, energy, modulus or magnetic order."]}}, "run_times": {"this_calculation": ["Our DFT code, PBE+D3 DFPT Γ-point phonons with their ground state (16 atoms, 375 k-points, spin-polarised): 5.7 h on 16 vCPUs (AMD EPYC)."]}}